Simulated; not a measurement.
{"formula": "VRu2Ir", "space_group": "Ama2", "property": "band gap", "method": {"name": "HSE06, without phonons or spin–orbit coupling", "program": "dft", "known_error": "In our tests HSE06 closed several narrow gaps, of up to 0.3 eV, and an optical one of 0.75 eV. A zero can also be false where the real crystal has a lower symmetry."}, "notes": ["The remaining notes are on the crystal's structure and ground state.", "r²SCAN can give a metal moments that are too large, or that the real one lacks, and can choose the wrong order."], "structure": {"cell": {"a": 4.262, "b": 9.391, "c": 5.423}, "sites": [["V", "4b", 0.25, 0.1679, 0], ["Ru", "4b", 0.25, 0.169, 0.4985], ["Ru", "4b", 0.25, 0.4139, 0.7467], ["Ir", "4b", 0.25, 0.4145, 0.2511]], "relaxed_in": "r²SCAN", "starting_structure": "a calculated one from the Open Quantum Materials Database"}, "values": {"band_gap_eV": 0.0}, "ground_state": {"method": "r²SCAN", "program": "dft", "energy_above_hull_meV_per_atom": 26, "band_gap_eV": 0.0, "band_gap_with_spin_orbit_eV": 0.0, "magnetic_order": "ferromagnetic"}, "notes_on_the_results": {"notes": ["Neither spin has a gap at the Fermi level in HSE06.", "The remaining notes are on the crystal's structure and ground state.", "Another structure of this formula, one from OQMD in space group P1, lies 20 meV per atom below the crystal."]}, "run_times": {"this_property": ["HSE06 single point with band energies (8 atoms, 175 k-points, bands at 11 k-points, spin-polarised): 70 s on 16 vCPUs (AMD EPYC).", "HSE06 single point (8 atoms, 175 k-points, spin-polarised): 33 s on 16 vCPUs (AMD EPYC).", "Together these used 27 vCPU-minutes."]}}